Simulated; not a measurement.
{"formula": "In3AlF6", "space_group": "Fmmm", "property": "Seebeck coefficient against doping and temperature", "of": {"carriers": "holes"}, "method": {"name": "Boltzmann equation at a constant relaxation time, on r²SCAN's bands with spin–orbit coupling", "program": "The DFT code and BoltzTraP2 26.3.1", "known_error": "In our only tests with gaps over 1 eV in r²SCAN, on three oxides and TiCoSb, whose gaps reach 2.2 eV, it fell short of all 14 measured coefficients, typically by a third."}, "notes": ["Each mass is that of one parabolic band with as many holes and the same conductivity or Seebeck coefficient.", "While one sign of carrier conducts, the coefficient depends on how the relaxation time changes with energy, and not on its length. The second set of values has scattering in proportion to the density of states, which in doped crystals missed measurements by more, nearly always falling short, and sometimes had the wrong sign.", "The highest power factor is sought among the dopings of 10¹⁷ to 10²¹ per cm³ that give the coefficient the carriers' own sign, and leave the Fermi level within 0.5 eV of the gap.", "Doping only moves the Fermi level in the static crystal's bands, which is crude at 10²¹ per cm³. Phonon drag and polarons are left out, and whether the crystal can be so doped or so heated isn't calculated.", "The remaining notes are on the crystal's structure and ground state.", "The gap of a halide in r²SCAN is typically 25 to 35% too narrow, by our tests."], "caution": "Some of these results are doubtful; see the notes after them.", "values": {"net_doping_per_cm3": [1e+18, 1e+19, 1e+20, 1e+21], "seebeck_coefficient_microvolt_per_K": {"300 K": [545, 349, 165, 35], "600 K": [627, 429, 234, 76], "900 K": [660, 479, 284, 113]}, "seebeck_coefficient_with_scattering_by_density_of_states_microvolt_per_K": {"300 K": [494, 298, 128, -16], "600 K": [582, 384, 193, 10], "900 K": [610, 426, 230, 41]}, "seebeck_coefficient_by_axis_microvolt_per_K": {"a": {"300 K": [548, 352, 167, 27], "600 K": [625, 427, 232, 61], "900 K": [647, 470, 274, 95]}, "b": {"300 K": [540, 344, 161, 45], "600 K": [629, 431, 238, 91], "900 K": [682, 489, 294, 129]}, "c": {"300 K": [502, 305, 120, 167], "600 K": [678, 482, 312, 224], "900 K": [768, 624, 434, 248]}}, "conductivity_over_relaxation_time_1e18_per_ohm_m_s": {"300 K": [0.04, 0.4, 4.0, 32], "600 K": [0.038, 0.38, 3.7, 29], "900 K": [0.033, 0.33, 3.2, 25]}, "conductivity_over_relaxation_time_by_axis_1e18_per_ohm_m_s": {"a": {"300 K": [0.089, 0.89, 9.0, 69], "600 K": [0.085, 0.84, 8.3, 60], "900 K": [0.073, 0.72, 7.0, 51]}, "b": {"300 K": [0.03, 0.29, 2.9, 23], "600 K": [0.027, 0.27, 2.7, 22], "900 K": [0.025, 0.24, 2.4, 20]}, "c": {"300 K": [0.0024, 0.024, 0.19, 2.5], "600 K": [0.002, 0.02, 0.19, 3.7], "900 K": [0.003, 0.029, 0.3, 4.6]}}, "undoped_seebeck_coefficient_microvolt_per_K": {"600 K": -312, "900 K": -261}, "undoped_seebeck_coefficient_with_scattering_by_density_of_states_microvolt_per_K": {"600 K": -146, "900 K": -189}, "undoped_seebeck_coefficient_by_axis_microvolt_per_K": {"a": {"600 K": -388, "900 K": -334}, "b": {"600 K": 463, "900 K": 346}, "c": {"600 K": -990, "900 K": -574}}, "undoped_conductivity_over_relaxation_time_1e18_per_ohm_m_s": {"600 K": 6.4e-05, "900 K": 0.0069}, "undoped_conductivity_over_relaxation_time_by_axis_1e18_per_ohm_m_s": {"a": {"600 K": 0.00015, "900 K": 0.017}, "b": {"600 K": 2.6e-05, "900 K": 0.0027}, "c": {"600 K": 1.2e-05, "900 K": 0.0013}}, "undoped_carriers_of_each_sign_per_cm3": {"600 K": 640000000000000.0, "900 K": 7.5e+16}, "fermi_level_below_the_valence_band_top_eV": {"300 K": [-0.1, -0.04, 0.04, 0.24], "600 K": [-0.25, -0.13, 0.0, 0.21], "900 K": [-0.43, -0.25, -0.06, 0.18]}, "conductivity_mass_in_electron_masses": {"300 K": [0.7, 0.7, 0.7, 0.89], "600 K": [0.74, 0.74, 0.76, 0.98], "900 K": [0.85, 0.86, 0.88, 1.1]}, "seebeck_mass_in_electron_masses": {"300 K": [1.5, 1.5, 1.5, 1.2], "600 K": [1.4, 1.4, 1.4, 1.3], "900 K": [1.4, 1.4, 1.4, 1.4]}, "highest_power_factor_over_relaxation_time_1e10_W_per_m_K2_s": {"300 K": 11, "600 K": 24, "900 K": 36}, "doping_at_that_power_factor_per_cm3": {"300 K": 1e+20, "600 K": 2e+20, "900 K": 4e+20}, "seebeck_coefficient_at_that_power_factor_microvolt_per_K": {"300 K": 145, "600 K": 164, "900 K": 165}, "gap_of_these_bands_eV": 1.28}, "structure": {"cell": {"a": 7.367, "b": 8.866, "c": 10.456}, "sites": [["In", "4a", 0, 0, 0], ["In", "8f", 0.25, 0.25, 0.25], ["Al", "4b", 0, 0, 0.5], ["F", "8h", 0, 0.2957, 0], ["F", "16n", 0.1747, 0, 0.3771]], "relaxed_in": "r²SCAN", "starting_structure": "a calculated one from the Alexandria database"}, "ground_state": {"method": "r²SCAN", "program": "dft", "energy_above_hull_meV_per_atom": 110, "magnetic_order": "none"}, "notes_on_the_results": {"notes": ["The undoped crystal's own electrons and holes change the coefficient by 10 μV/K or more up to 10¹⁸ per cm³ at 900 K, and the second set's often at heavier doping and lower temperature too. Those values hang on the gap, and on giving electrons and holes the same relaxation time. r²SCAN usually makes a gap too narrow. HSE06 gives these bands a gap of 1.75 eV.", "The bands have a gap of 1.28 eV, against a gap of 1.29 eV without spin–orbit coupling.", "Within 0.3 eV of their top, the valence bands have maxima at Γ (one valley), at a point near k = (0.39, 0, 0) (2 valleys, 0.23 eV lower) and at a point near k = (0.18, 0.01, 0.04) (2 valleys, 0.30 eV lower). Here k is in the reciprocal axes of the conventional cell. Valleys with a barrier of under 15 meV between them count as one. Where two bands cross, the interpolation can make the crossing look like a valley.", "The sums count the calculated bands' states within 1.2 eV of the band edges, with BoltzTraP2's limit on the Fermi function's argument (fd._FD_XMAX) set to 60. For the second set, our script finds the mean squared velocity at each energy in bins of 0.005 meV, on up to eight randomly shifted k-meshes.", "BoltzTraP2 interpolated the bands from 661 k-points that symmetry leaves distinct, and misses further points near the edges by about 1 meV. As a check, the sums were repeated with those further points in the interpolation, with other random shifts. That changes the given tables of Seebeck coefficients and conductivities by 5% or less, with a coefficient's size taken as at least 86 μV/K and at most 500.", "The undoped values hang on the gap, and the coefficient above all on the assumption that electrons and holes have the same relaxation time. At 600 and 900 K they hold only for a perfect crystal, since a real one's defects can outnumber so few carriers. At 300 K so few carriers cross the gap that they aren't given.", "The values without an axis are for grains of all orientations side by side. It can conduct under 5% as well along c as it does at best, so the coefficient there is of little use, and a few carriers of the other sign can set it."]}, "run_times": {"this_property": ["r²SCAN+SOC single point with band energies, 4 runs (10 atoms, 4×4×4 k-mesh): from 11 s (bands at 48 k-points) to 33 s (bands at 206 k-points) on 16 vCPUs (Intel Xeon), summing to 94 s.", "BoltzTraP2, band interpolation and Boltzmann transport, 2 runs (10 atoms, 4 bands): 35 s (661 irreducible k-points) and 43 s (697 irreducible k-points) on 4 vCPUs.", "BoltzTraP2, band interpolation and search for valleys (10 atoms, 4 bands, 661 irreducible k-points): 19 s on 4 vCPUs (Intel Xeon).", "Together these used 32 vCPU-minutes."]}}